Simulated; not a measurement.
{"formula": "MgMoN2", "space_group": "P6_3/mmc", "property": "surface energy and band edges", "of": {"face": "(0 0 0 1)", "termination": "half a plane of Mg, with N at 1.34 Å beneath it as cut"}, "method": {"name": "r²SCAN on a slab, with HSE06 for the band edges that are marked so", "program": "dft", "known_error": "In our tests on ten faces, ionisation energies were on average 0.4 eV off in HSE06 and 0.8 in r²SCAN, and up to 1.1 and 1.7 too low (MgO), and seven faces' affinities 0.3 and 0.4 eV off on average, and up to 0.9 and 1.2; the surface energy is untested."}, "notes": ["The band edges given are the crystal's own.", "The surface stress is rough: in our test on one face of a metal, it went from 0.8 to 1.9 N/m with the mesh and the thickness.", "The cut leaves half of one plane on each side, and a face that ends in a whole plane can have very different values.", "The cut breaks 40.9 Mg–N (2.15 Å) bonds per nm², for the two new faces together.", "The slab is bare and stoichiometric. A learned potential (PET-OMat) chose its cut and starting positions, from which r²SCAN relaxed it, with its middle held. A reconstruction may have been missed."], "caution": "Some of these results are doubtful; see the notes after them.", "values": {"surface_energy_J_per_m2": 2.72, "ionisation_energy_eV": 2.73, "electron_affinity_eV": 1.88, "ionisation_energy_hse06_eV": 2.7, "electron_affinity_hse06_eV": 1.46, "work_function_eV": 3.16, "gap_at_face_eV": 0.0, "tensile_surface_stress_averaged_over_directions_N_per_m": -0.6, "outer_atoms_move_out_from_slab_middle_A": {"Mg": -0.23}}, "structure": {"cell": {"a": 2.909, "c": 10.527}, "sites": [["Mg", "2a", 0, 0, 0], ["Mo", "2c", "1/3", "2/3", 0.25], ["N", "4f", "1/3", "2/3", 0.6275]], "relaxed_in": "r²SCAN", "starting_structure": "a measured one from the Crystallography Open Database", "slab": {"atoms": 32, "thickness_A": 21.1, "surface_cell": {"a": 2.91, "b": 5.04, "gamma": 90.0}}}, "ground_state": {"method": "r²SCAN", "program": "dft", "energy_above_hull_meV_per_atom": 0, "magnetic_order": "none"}, "notes_on_the_results": {"notes": ["The face has states of its own at the Fermi level. Moments or a larger reconstruction could open a gap and lower the energy.", "In the slab's middle the Fermi level lies 0.4 eV under the crystal's gap. In a thick crystal, charge would pass between the face and the inside and bend the bands, so the ionisation energy and the affinity may be too low by about as much.", "HSE06 was run on a mesh that is coarse for a slab with no gap, so its band edges are less sure.", "The remaining notes are on the crystal's structure and ground state.", "At its size, the gap in r²SCAN is typically 20 to 40% too narrow, by our tests, and can be under half the real one."]}, "run_times": {"this_property": ["The learned potential PET-OMat, screening and relaxations of candidate slabs, 3 runs (at most 128 atoms): from 41 s (1 face) to 4.4 min (14 faces) on 16 vCPUs, summing to 6.0 min.", "r²SCAN relaxation in a fixed cell, 11 runs (cell with vacuum): from 26 s (32 atoms, 40 k-points, 3 steps) to 57 min (128 atoms, 26 k-points, 5 steps) on 16 vCPUs, summing to 2.1 h.", "r²SCAN single point, 12 runs: from 8 s (16 atoms, 1,463 k-points) to 21 min (128 atoms, 57 k-points, cell with vacuum) on 16 vCPUs, summing to 50 min.", "r²SCAN single point, 8 runs: from 17 s (16 atoms, 28 k-points, cell with vacuum) to 3.0 min (8 atoms, 2,565 k-points) on 4 vCPUs (Intel Xeon), summing to 7.7 min.", "r²SCAN single point with band energies (56 atoms, 30 k-points, bands at 27 k-points, cell with vacuum): 49 s on 16 vCPUs (AMD EPYC).", "r²SCAN single point with band energies, 2 runs (8 atoms, bands at 1 k-point): 3 s (300 k-points) and 9 s (243 k-points) on 4 vCPUs (Intel Xeon).", "HSE06 single point with band energies (8 atoms, 243 k-points, bands at 1 k-point): 13 s on 16 vCPUs (AMD EPYC).", "HSE06 single point, 4 runs: from 12 s (8 atoms, 243 k-points) to 21 min (40 atoms, 14 k-points, cell with vacuum) on 16 vCPUs, summing to 35 min.", "HSE06 single point, unfinished (80 atoms, 7 k-points, cell with vacuum): 5.0 h on 16 vCPUs (Intel Xeon).", "Together these used 138 vCPU-hours.", "These runs were for 4 cuts of its faces together."]}}